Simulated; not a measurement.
{"formula": "TiFeCo2Ir2Ga2", "space_group": "P-4m2", "property": "magnetic moments under pressure", "method": {"name": "r²SCAN, from cells of slightly less and more volume with the shape and atoms relaxed, at 0 K", "program": "dft", "known_error": "In our tests of r²SCAN on three strongly magnetic metals, the net moment's fall with pressure was within 12% of the measured one in two of them, but three times too small in YFe₂, and in 29 crystals whose d ln m/d ln V was 1 or more, another meta-GGA found no magnetic order in half, and typically differed by a factor of two in the rest."}, "notes": ["The values leave out spin–orbit coupling.", "The remaining notes are on the crystal's structure and ground state.", "r²SCAN puts the magnetic metals Cr, Fe and Co too low in energy beside many of their compounds, so one that has been made can seem unstable, most of all where that element is among its competing phases.", "r²SCAN can give a metal moments that are too large, or that the real one lacks, and can choose the wrong order."], "values": {"log_moment_slope_with_log_volume": 0.63, "hydrostatic_bulk_modulus_GPa": 212}, "structure": {"cell": {"a": 4.215, "c": 5.927}, "sites": [["Ti", "1a", 0, 0, 0], ["Fe", "1c", 0.5, 0.5, 0.5], ["Co", "2g", 0, 0.5, 0.2618], ["Ir", "2g", 0, 0.5, 0.7491], ["Ga", "1b", 0.5, 0.5, 0], ["Ga", "1d", 0, 0, 0.5]], "relaxed_in": "r²SCAN", "starting_structure": "a calculated one from the Open Quantum Materials Database"}, "ground_state": {"method": "r²SCAN", "program": "dft", "energy_above_hull_meV_per_atom": 25, "magnetic_order": "ferromagnetic"}, "notes_on_the_results": {"notes": ["With 2% less and more volume (steps of 0.02 in ln V), and the shape and atoms relaxed, in the same magnetic order, the pressure changes by +4.45 and −4.05 GPa, which is a bulk modulus of 212 GPa. Each 1% of volume changes a by 0.33% and c by 0.34%.", "The integral of the spin density's size, which is 0.95 μB per atom, changes by −1.24% when squeezed and by +1.26% when stretched, so d ln m/d ln V is 0.63. The net moment doesn't change."]}, "run_times": {"this_property": ["r²SCAN relaxation in a fixed cell, 7 runs (8 atoms, 810 k-points, spin-polarised): from 18 s (1 step) to 40 s (4 steps) on 16 vCPUs (Intel Xeon), summing to 3.0 min."]}}